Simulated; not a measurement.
{"formula": "UFeGeN", "space_group": "P4/nmm", "property": "electric field gradients and quadrupole couplings", "method": {"name": "r²SCAN", "program": "dft", "known_error": "In our tests on 74 crystals, none a known magnet or with a U, 83 quadrupole couplings lay typically 10% from the measured ones, but small ones can be far off, and in four salts with nearly degenerate d orbitals Fe's Mössbauer splittings were mostly 1.6 to 3 times too large."}, "notes": ["The gradients are for atoms at rest. Vzz is the tensor's principal value of largest size. A coupling is the size of eQVzz/h, for the isotope's tabulated quadrupole moment Q (Stone, IAEA, INDC(NDS)-0833, 2021).", "Spin–orbit coupling is left out, which can move the gradients at and beside U. In our tests it moved some heavy elements' by next to nothing, and Bi's in Bi₂Se₃ by over half.", "The gradients are those of the magnetic state, whose order, uneven filling of the orbitals or slight distortion can give a site a gradient or an asymmetry that the structure's symmetry forbids. Where it makes a site's atoms differ, the largest is given. An NQR line leaves out the hyperfine field of that order, which would split it.", "The remaining notes are on the crystal's structure and ground state.", "A partly filled 5f shell has several states in r²SCAN, and a calculation can end in one that is up to 0.1 eV per atom above the lowest, with another gap and another ranking of the magnetic orders. In our tests, r²SCAN's volumes for metals with moments on uranium ran from 4% too small to 7% too large. In our tests against measurement, r²SCAN bound U₂N₃ too strongly, by 0.12 to 0.15 eV per atom, though it had UN's formation energy right.", "DFT can miss strong correlation in the 5f bands of uranium, so the real states at the Fermi level may be quite different.", "r²SCAN can give a metal moments that are too large, or that the real one lacks, and can choose the wrong order."], "caution": "Some of these results are doubtful; see the notes after them.", "structure": {"origin_choice": 2, "cell": {"a": 3.834, "c": 8.519}, "sites": [["U", "2c", 0.25, 0.25, 0.3627], ["Fe", "2a", 0.75, 0.25, 0], ["Ge", "2c", 0.25, 0.25, 0.8204], ["N", "2b", 0.75, 0.25, 0.5]], "relaxed_in": "r²SCAN", "starting_structure": "a calculated one from the Alexandria database"}, "values": {"sites": {"U": {"Vzz_1e21_V_per_m2": null}, "Fe": {"Vzz_1e21_V_per_m2": 2.92, "asymmetry": 0.0}, "Ge": {"Vzz_1e21_V_per_m2": 1.64, "asymmetry": 0.0, "isotope": "73Ge", "quadrupole_coupling_size_MHz": 7.79, "highest_NQR_line_MHz": 1.3}, "N": {"Vzz_1e21_V_per_m2": 0.32, "asymmetry": 0.0, "Vzz_axis": "along c", "isotope": "14N", "quadrupole_coupling_size_MHz": 0.157, "highest_NQR_line_MHz": 0.118}}}, "ground_state": {"method": "r²SCAN", "program": "dft", "energy_above_hull_meV_per_atom": 14, "magnetic_order": "ferromagnetic"}, "notes_on_the_results": {"notes": ["In 10²¹ V/m², Vzz comes out as +7.0 (asymmetry 0.00) at U. That isn't given as a value, since the f shell may be partly filled, and this calculation can't be relied on for which of its orbitals are filled.", "By Löwdin's projections, N's p orbital along the axis of Vzz holds 1.30 electrons, and the two across it 1.29 each on average. These counts move charge from anions to cations, so they compare only between sites with like neighbours, and to about 0.03 electron. In our tests an imbalance of under 0.2 electron followed the gradient poorly.", "At Fe and Ge, a coarser mesh of k-points may change the gradient by up to a quarter, or by 0.04 × 10²¹ V/m² where it is small.", "The remaining notes are on the crystal's structure and ground state.", "The ground state's moments on uranium are the spins alone, without the orbital moments that spin–orbit coupling brings. The real moments on uranium, and their order, may be quite different, and in many such metals they vanish."]}, "run_times": {"this_property": ["r²SCAN single point with electric field gradients, 2 runs (8 atoms, spin-polarised): 57 s (1,440 k-points) and 2.0 min (3,150 k-points) on 16 vCPUs (Intel Xeon).", "r²SCAN single point (8 atoms, 648 k-points, spin-polarised): 2.6 min on 4 vCPUs (Intel Xeon).", "Together these used 58 vCPU-minutes."]}}